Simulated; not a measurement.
{"formula": "FrAsBrF3", "space_group": "C2/m", "property": "spin–orbit splittings at the band edges", "method": {"name": "r²SCAN with spin–orbit coupling", "program": "dft", "known_error": "In our tests on 11 semiconductors with no atom heavier than tellurium, r²SCAN's split-off energies were typically 5% under the measured ones (in Carrier and Wei, arXiv:cond-mat/0403409), while its gaps are usually too narrow, and its spin splittings have had only one test against measurement (Sakano et al., arXiv:1205.3005)."}, "notes": ["The bands, and so the gap, were made self-consistent with spin–orbit coupling, with no atom moved.", "The crystal has an inversion, which with time reversal keeps every level twofold, so no band's spins are split.", "Coordinates of k are in the reciprocal axes of the conventional cell.", "The remaining notes are on the crystal's structure and ground state.", "Nearly all the compounds of Fr from which the hull is built are copies of like elements' compounds, so a missing competing phase is likelier than usual.", "The gap of a halide in r²SCAN is typically 25 to 35% too narrow, by our tests."], "caution": "Some of these results are doubtful; see the notes after them.", "structure": {"cell": {"a": 14.919, "b": 5.255, "c": 8.776, "beta": 120.56}, "sites": [["Fr", "4i", 0.0725, 0, 0.3274], ["As", "4i", 0.2993, 0, 0.8948], ["Br", "4i", 0.3486, 0, 0.2856], ["F", "4i", 0.2986, 0, 0.6901], ["F", "8j", 0.1047, 0.2619, 0.0234]], "relaxed_in": "r²SCAN", "starting_structure": "a guess, made by putting other elements into another crystal's structure, with its cell estimated from like compounds, by learned potentials and a fit to DFT's volumes"}, "values": {"r²SCAN_gap_without_the_coupling_eV": 4.28, "r²SCAN_gap_with_the_coupling_eV": 4.22, "valence_top_at": "zone-boundary point k = (0, 0, 0.5)", "conduction_bottom_at": "zone-boundary point k = (0, 0, 0.5)", "valence_spin_splitting_meV": 0, "valence_spin_splitting_coefficient_α_eV_Å": 0, "conduction_spin_splitting_meV": 0, "conduction_spin_splitting_coefficient_α_eV_Å": 0}, "ground_state": {"method": "r²SCAN", "program": "dft", "energy_above_hull_meV_per_atom": 0, "magnetic_order": "none"}, "notes_on_the_results": {"notes": ["Without the coupling, the conduction edge at the zone-boundary point k = (0, 0, 0.5) has three levels within 288 meV. With it, the second pair of levels there lies 162 meV higher than the first, and the third 311 meV higher. The closest fit to one threefold level has a split-off energy of 95 meV. That doesn't count as a value, since unrelated levels can fit an energy so far under their spread by chance.", "Without the coupling, the valence edge isn't a threefold level that lies clear of the other bands, so it gets no split-off energy.", "The remaining notes are on the crystal's structure and ground state.", "The crystal's relaxation began in space group P-1 with 12 atoms in the primitive cell, and ended within 0.03 Å of the higher symmetry of space group C2/m."]}, "run_times": {"this_property": ["r²SCAN+SOC single point with band energies (12 atoms, 45 k-points, with a search for the band edges over many further k-points): 8.2 min on 16 vCPUs (Intel Xeon)."]}}